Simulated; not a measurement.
{"formula": "Sr3Ta4O12", "space_group": "Im-3", "property": "surface energy and work function", "of": {"face": "(1 1 0)", "terminations": ["3 O (out of 4 O), with Sr2Ta2O2 at 1.37 Å beneath it as cut", "O (out of 4 O), with SrTa2O2 at 1.41 Å, 4 O at 2.86 Å and Sr2Ta2O2 at 4.23 Å beneath it as cut"]}, "method": {"name": "r²SCAN on a slab", "program": "dft", "known_error": "In our r²SCAN tests, work functions were 0.2 eV too low on average and up to 0.7 (37 faces of 16 crystals), and five elements' mean surface energies within 21% of measurement; compounds' are untested."}, "notes": ["The surface stress is rough: in our test on one face of a metal, it went from 0.8 to 1.9 N/m with the mesh and the thickness.", "The cut shares one plane's atoms unevenly between the two sides, and a face that ends in a whole plane can have very different values.", "The cut breaks 17.7 Sr–O (2.76 to 2.89 Å) and 8.9 Ta–O (2.00 Å) bonds per nm², for the two new faces together.", "The slab's two sides differ, so its energy and stress are their means, and any pair of numbers is in the order of the terminations.", "The slab is bare and stoichiometric. A learned potential (PET-OMat) chose its cut and starting positions, from which r²SCAN relaxed it, with its middle held. A reconstruction may have been missed, and no other thickness was tried.", "The values leave out spin–orbit coupling."], "caution": "Some of these results are doubtful; see the notes after them.", "values": {"mean_surface_energy_J_per_m2": 1.59, "work_function_eV": [3.47, 2.95], "mean_tensile_surface_stress_averaged_over_directions_N_per_m": 0.2, "outer_atoms_move_out_from_slab_middle_A": [{"O": {"least": -0.31, "greatest": -0.1}}, {"O": -0.16}]}, "structure": {"cell": {"a": 7.988}, "sites": [["Sr", "6b", 0, 0.5, 0.5], ["Ta", "8c", 0.25, 0.25, 0.25], ["O", "24g", 0, 0.2496, 0.2619]], "relaxed_in": "r²SCAN", "starting_structure": "a calculated one from the Alexandria database", "slab": {"atoms": 38, "thickness_A": 11.3, "surface_cell": {"a": 6.92, "b": 6.92, "gamma": 109.5}}}, "ground_state": {"method": "r²SCAN", "program": "dft", "energy_above_hull_meV_per_atom": 26, "magnetic_order": "none"}, "notes_on_the_results": {"notes": ["Relaxing moves O atoms by up to 1.2 Å, so the values are of a face that has rearranged, and may no longer end as it was cut.", "Another cut of this face gives 1.6 J/m², as the mean of its two sides."]}, "run_times": {"this_property": ["The learned potential PET-OMat, first guess at the structure, which DFT may not use (19 atoms): 11 s on 4 vCPUs (AMD EPYC).", "The learned potential PET-OMat, screening and relaxations of candidate slabs, 4 runs: from 95 s (at most 112 atoms, 1 face) to 4.5 min (at most 112 atoms, 7 faces) on 16 vCPUs (AMD EPYC), summing to 11 min.", "r²SCAN relaxation in a fixed cell, 2 runs (cell with vacuum): 48 s (57 atoms, 25 k-points, 7 steps) and 3.9 min (95 atoms, 15 k-points, 8 steps) on 16 vCPUs.", "r²SCAN single point, 2 runs (49 k-points, cell with vacuum): 5 s (57 atoms) and 9 s (95 atoms) on one H100 GPU.", "r²SCAN single point, 2 runs (19 atoms): 1.8 min (833 k-points) and 3.9 min (1,274 k-points) on 4 vCPUs.", "r²SCAN relaxation in a fixed cell, 3 runs (cell with vacuum): from 71 s (38 atoms, 36 k-points, 9 steps) to 6.2 min (95 atoms, 15 k-points, 11 steps) on 16 vCPUs (AMD EPYC), summing to 10 min.", "r²SCAN single point, 5 runs: from 52 s (38 atoms, 64 k-points, cell with vacuum) to 5.0 min (95 atoms, 35 k-points, cell with vacuum) on 16 vCPUs (AMD EPYC), summing to 9.3 min.", "Together these used 9.8 vCPU-hours and 14 s of an H100.", "These runs were for 5 cuts of its faces together."]}}